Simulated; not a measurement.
{"material": "P6₃/mmc CuS(0001) on C2/m Ni₃Sn₄(100)", "family": "joints between two conductors", "design": {"substrate": "Ni3Sn4", "film": "CuS", "fit": 1}, "method": "One abrupt interface between two stoichiometric slabs in vacuum, at 0 K, with the film strained to the substrate. Indices are on the axes of each space group's standard setting. Each crystal was relaxed beforehand in r²SCAN+rVV10 in VASP. The learned potential PET-MAD ranked its faces and endings, and with D3 chose the arrangement, and but for magnetic metals and some other magnets set the film's thinning and inner displacements and each slab's far face, which DFT holds as they are. r²SCAN+rVV10 in our DFT code (PAW, 480 eV, dipole correction) relaxed up to 6 Å on each side of the interface, and the same atoms of each slab alone, for up to three pairs of endings. The values are those of the pair whose joined cell has the lowest energy in that DFT, once their unlike far faces are allowed for. The joined cells have the same atoms, and what one far face costs more than another is taken from single points of the same method, on slabs as wide as one repeat of the ending, which have those far faces, as the potential relaxed them, under the same top. A pair whose interface has other shares of the elements can't be compared in that way. It is placed by its work of separation less the cost of its two cuts, which is the potential's with the bare slabs' gain in DFT taken off, against a pair that differs from it in nothing else, and where two do, against the one that puts it further forward.", "check_against_measurements": {"summary": "The works were compared with published values for 30 pairs. The 6 pairs of solid elements, whose values rest on estimated surface energies, were 0.27 J/m² off (root mean square), but the 24 of a metal on a carbide, nitride or boride, mostly measured as liquid drops and then raised by 28% (the median by which the solid metals' calculated surface energies exceed their liquids' measured surface tensions), were 1.3 J/m² too high on average, and their differences hardly beat predicting none (1.15 against 1.26 J/m²). The work functions of 41 faces, nearly all of elements, were 0.31 eV off, and 0.11 eV too low on average. Works between other compounds, and the distance, are unchecked. About a fifth of the library was added after this comparison: most of its magnets, ordered alloys and semimetals, every crystal of over 24 atoms, and those with Pr, Nd or a noble gas.", "properties": {"work of separation": {"bar": "missed, with an error in a change of 1.18 J/m², against a bar of 0.45 and 1.44 for predicting no change", "least_change_taken_as_resolved": "1.45 J/m²"}, "contact potential": {"bar": "missed, with an error in a change of 0.41 eV, against a bar of 0.30 and 0.82 for predicting no change", "least_change_taken_as_resolved": "0.45 eV"}}}, "warnings": ["Nothing tests how far the two crystals would react in time, or whether this interface could be grown. Other faces, endings or oxygen contents can give very different values."], "caution": "Some of these results are doubtful; see the notes after them.", "substrate": {"formula": "Ni3Sn4", "space_group": "C2/m", "lattice_lengths_A": [12.135, 4.041, 5.201], "face": "(100)", "cells_in_the_ending": 1, "outer_planes_before_relaxing": "Ni, Sn at 0.8 Å, Sn at 2.0 Å, Ni at 2.5 Å", "on_the_relaxed_bare_face": "each element's outermost atom lies at a depth of 0.0 Å for Ni and 0.6 Å for Sn", "bare_work_function_eV": null}, "film": {"formula": "CuS", "space_group": "P6_3/mmc", "lattice_lengths_A": [3.755, 3.755, 16.253], "face": "(0001)", "cells_in_the_ending": 1, "outer_planes_before_relaxing": "CuS, Cu at 2.3 Å", "on_the_relaxed_bare_face": "each element's outermost atom lies at a depth of 0.0 Å for S and 0.0 Å for Cu", "note": "The lattice lengths are the unstrained crystal's, and the bare levels the strained film's.", "bare_work_function_eV": 5.6}, "fit": "7 cells of CuS(0001) on 4 of Ni₃Sn₄(100), with [1-100] along [011], in 84.1 Å² and 140 atoms; the film is strained by +1.3% and −2.9% in the plane and +0.4% along its normal", "values": {"work_of_separation_J_per_m2": null, "shortest_distance_across_A": 2.13, "contact_potential_eV": null}, "standard_errors": {}, "definitions": {"work_of_separation_J_per_m2": "The energy to part the interface into two relaxed slabs, with the film still strained.", "shortest_distance_across_A": "The shortest distance between an atom of the substrate and one of the film.", "contact_potential_eV": "The film's work function less the substrate's, on the bare faces that join."}, "search": ["Ni₃Sn₄ ends, before relaxing and in one cell of its face, in Ni, Sn at 0.8 Å, Sn at 2.0 Å, Ni at 2.5 Å", "CuS ends, before relaxing and in one cell of its face, in CuS, Cu at 2.3 Å"], "other_endings": null, "bonding": "shortest distance across 2.13 Å (S–Ni, the film's atom first); contacts within 1.17 times their covalent radii and 0.7 Å of both atoms' shortest: S–Ni 7.1 per nm² at 2.13–2.39 Å, Cu–Ni 10.7 per nm² at 2.46–2.76 Å, Cu–Sn 5.9 per nm² at 2.64–2.93 Å, S–Sn 2.4 per nm² at 2.78–2.83 Å", "structure": {"cell_A": [[4.041, 5.201, 0.0], [-8.081, 10.401, 0.0], [0.0, 0.0, 40.32]], "symbols": "Sn Sn Ni Ni Sn Sn Ni Sn Sn Ni Ni Sn Sn Ni Sn Sn Ni Ni Sn Sn Ni Sn Sn Ni Ni Sn Sn Ni Sn Sn Ni Ni Sn Sn Ni Sn Sn Ni Ni Sn Sn Ni Sn Sn Ni Ni Sn Sn Ni Sn Sn Ni Ni Sn Sn Ni Cu S S Cu Cu S Cu S S Cu Cu S Cu S S Cu Cu S Cu S S Cu Cu S Cu S S Cu Cu S Cu S S Cu Cu S Cu S S Cu Cu S Cu S S Cu Cu S Cu S S Cu Cu S Cu S S Cu Cu S Cu S S Cu Cu S Cu S S Cu Cu S Cu S S Cu Cu S Cu S S Cu Cu S", "substrate_atoms": 56, "positions_from_the_learned_potential_A": [[-2.02, 5.79, 7.17], [-4.04, 8.78, 8.1], [-4.04, 6.23, 8.88], [-2.02, 9.91, 9.62], [-2.02, 7.35, 10.06], [-4.04, 10.19, 11.23], [-2.02, 8.82, 12.11], [-0.0, 7.44, 12.99], [-1.99, 10.3, 14.1], [-2.05, 7.75, 14.71], [0.01, 6.31, 15.39], [-4.09, 8.79, 15.98], [-2.05, 6.46, 17.13], [-0.08, 10.36, 18.07], [-2.02, 10.99, 7.17], [-4.04, 13.98, 8.1], [-4.04, 11.43, 8.88], [-6.06, 9.91, 9.62], [-2.02, 12.55, 10.06], [-4.04, 15.39, 11.23], [-6.06, 8.82, 12.11], [-4.03, 7.42, 12.96], [-6.05, 10.31, 14.06], [-2.03, 12.91, 14.62], [-4.05, 6.22, 15.45], [-4.01, 14.08, 15.96], [-2.1, 11.61, 17.01], [-4.22, 10.42, 17.77], [-6.06, 10.99, 7.17], [-0.0, 3.58, 8.1], [-0.0, 1.03, 8.88], [2.02, 4.71, 9.62], [-6.06, 12.55, 10.06], [-0.0, 4.99, 11.23], [2.02, 3.62, 12.11], [-4.05, 12.62, 12.94], [2.01, 5.18, 14.1], [2.01, 2.64, 14.67], [-4.04, 11.42, 15.3], [0.01, 3.74, 16.03], [-6.08, 11.74, 16.87], [-7.88, 10.32, 17.99], [2.02, 5.79, 7.17], [-0.0, 8.78, 8.1], [-0.0, 6.23, 8.88], [-2.02, 4.71, 9.62], [2.02, 7.35, 10.06], [-0.0, 10.19, 11.23], [-2.02, 3.62, 12.11], [0.0, 2.25, 12.95], [-2.03, 5.14, 14.12], [-1.99, 2.6, 14.69], [0.02, 1.04, 15.3], [-0.0, 8.84, 16.07], [2.25, 6.65, 17.08], [0.2, 5.5, 17.77], [1.03, 5.57, 33.15], [2.35, 7.27, 32.93], [2.33, 7.23, 30.75], [3.07, 5.21, 30.05], [0.94, 5.44, 27.74], [3.08, 5.23, 27.74], [3.05, 5.2, 25.41], [2.31, 7.21, 24.7], [2.31, 7.25, 22.58], [1.0, 5.55, 21.95], [2.93, 5.24, 20.18], [0.74, 5.01, 19.76], [0.45, 1.86, 33.15], [1.77, 3.55, 32.93], [1.75, 3.51, 30.75], [-5.59, 11.89, 30.05], [0.36, 1.73, 27.74], [-5.58, 11.92, 27.74], [-5.6, 11.89, 25.41], [1.73, 3.5, 24.7], [1.73, 3.46, 22.59], [0.39, 1.75, 21.88], [-5.39, 12.07, 19.41], [0.43, 1.62, 19.58], [-4.75, 10.03, 33.15], [-3.43, 11.73, 32.93], [-3.44, 11.68, 30.75], [-2.7, 9.67, 30.05], [-4.83, 9.9, 27.74], [-2.69, 9.69, 27.74], [-2.72, 9.66, 25.41], [-3.47, 11.67, 24.7], [-3.42, 11.72, 22.59], [-4.76, 10.01, 22.04], [-2.32, 9.87, 19.4], [-4.55, 10.01, 19.81], [-4.17, 13.75, 33.15], [-6.89, 10.24, 32.93], [-6.91, 10.2, 30.75], [-6.16, 8.18, 30.05], [-4.26, 13.61, 27.74], [-6.16, 8.2, 27.74], [-6.18, 8.17, 25.41], [-6.93, 10.19, 24.7], [-6.91, 10.16, 22.6], [-4.22, 13.71, 21.8], [-5.88, 8.52, 18.74], [-4.02, 13.8, 19.46], [-1.86, 7.8, 33.15], [-0.54, 9.5, 32.93], [-0.56, 9.46, 30.75], [0.19, 7.44, 30.05], [-1.95, 7.67, 27.74], [0.19, 7.46, 27.74], [0.17, 7.43, 25.41], [-0.58, 9.44, 24.7], [-0.59, 9.43, 22.59], [-1.88, 7.73, 21.88], [0.4, 7.2, 19.67], [-1.77, 7.75, 19.52], [-1.28, 11.52, 33.15], [-4.0, 8.01, 32.93], [-4.02, 7.97, 30.75], [-3.28, 5.95, 30.05], [-1.37, 11.38, 27.74], [-3.27, 5.98, 27.74], [-3.29, 5.94, 25.41], [-4.04, 7.96, 24.7], [-4.02, 7.97, 22.61], [-1.28, 11.45, 21.91], [-3.02, 6.08, 20.32], [-1.09, 11.71, 19.64], [-2.44, 4.09, 33.15], [-1.12, 5.78, 32.93], [-1.14, 5.74, 30.75], [-0.39, 3.72, 30.05], [-2.52, 3.96, 27.74], [-0.38, 3.75, 27.74], [-0.41, 3.71, 25.41], [-1.16, 5.73, 24.7], [-1.15, 5.7, 22.59], [-2.52, 4.04, 21.81], [-0.66, 3.39, 18.76], [-2.69, 4.0, 19.45]], "relaxed_positions_A": [[-2.02, 5.79, 7.17], [-4.04, 8.78, 8.1], [-4.04, 6.23, 8.88], [-2.02, 9.91, 9.62], [-2.02, 7.35, 10.06], [-4.04, 10.19, 11.23], [-2.02, 8.82, 12.11], [-0.01, 7.42, 12.98], [-2.0, 10.31, 14.1], [-2.04, 7.77, 14.71], [-0.0, 6.32, 15.41], [-4.11, 8.81, 15.98], [-2.05, 6.47, 17.13], [-0.05, 10.37, 18.08], [-2.02, 10.99, 7.17], [-4.04, 13.98, 8.1], [-4.04, 11.43, 8.88], [-6.06, 9.91, 9.62], [-2.02, 12.55, 10.06], [-4.04, 15.39, 11.23], [-6.06, 8.82, 12.11], [-4.03, 7.41, 12.97], [-6.04, 10.33, 14.06], [-2.03, 12.92, 14.57], [-4.05, 6.23, 15.49], [-4.0, 14.08, 15.94], [-2.09, 11.66, 17.03], [-4.22, 10.46, 17.77], [-6.06, 10.99, 7.17], [-0.0, 3.58, 8.1], [-0.0, 1.03, 8.88], [2.02, 4.71, 9.62], [-6.06, 12.55, 10.06], [-0.0, 4.99, 11.23], [2.02, 3.62, 12.11], [-4.05, 12.61, 12.93], [2.0, 5.18, 14.1], [2.0, 2.64, 14.66], [-4.04, 11.44, 15.34], [0.0, 3.76, 16.04], [-6.09, 11.78, 16.89], [-7.87, 10.29, 18.0], [2.02, 5.79, 7.17], [-0.0, 8.78, 8.1], [-0.0, 6.23, 8.88], [-2.02, 4.71, 9.62], [2.02, 7.35, 10.06], [-0.0, 10.19, 11.23], [-2.02, 3.62, 12.11], [-0.0, 2.24, 12.96], [-2.04, 5.15, 14.11], [-1.99, 2.61, 14.66], [0.02, 1.03, 15.32], [0.01, 8.86, 16.06], [2.27, 6.7, 17.09], [0.22, 5.57, 17.79], [1.02, 5.59, 33.19], [2.34, 7.29, 32.97], [2.32, 7.24, 30.79], [3.07, 5.23, 30.09], [0.93, 5.46, 27.78], [3.07, 5.25, 27.78], [3.05, 5.22, 25.45], [2.3, 7.23, 24.74], [2.29, 7.25, 22.62], [0.98, 5.56, 21.97], [2.92, 5.22, 20.15], [0.75, 5.01, 19.78], [0.44, 1.88, 33.19], [1.76, 3.57, 32.97], [1.74, 3.53, 30.79], [-5.59, 11.91, 30.09], [0.36, 1.74, 27.78], [-5.58, 11.94, 27.78], [-5.61, 11.9, 25.45], [1.72, 3.52, 24.74], [1.72, 3.49, 22.63], [0.38, 1.78, 21.92], [-5.45, 12.04, 19.44], [0.38, 1.64, 19.63], [-4.75, 10.05, 33.19], [-3.43, 11.74, 32.97], [-3.45, 11.7, 30.79], [-2.7, 9.68, 30.09], [-4.84, 9.92, 27.78], [-2.7, 9.71, 27.78], [-2.72, 9.68, 25.45], [-3.47, 11.69, 24.74], [-3.45, 11.73, 22.63], [-4.78, 10.02, 22.05], [-2.32, 9.87, 19.33], [-4.53, 10.0, 19.83], [-4.18, 13.76, 33.19], [-6.9, 10.26, 32.97], [-6.91, 10.22, 30.79], [-6.17, 8.2, 30.09], [-4.26, 13.63, 27.78], [-6.16, 8.22, 27.78], [-6.19, 8.19, 25.45], [-6.94, 10.2, 24.74], [-6.93, 10.19, 22.64], [-4.22, 13.73, 21.81], [-5.89, 8.54, 18.77], [-4.05, 13.78, 19.47], [-1.87, 7.82, 33.19], [-0.55, 9.52, 32.97], [-0.56, 9.47, 30.79], [0.18, 7.45, 30.09], [-1.95, 7.69, 27.78], [0.19, 7.48, 27.78], [0.16, 7.45, 25.45], [-0.59, 9.46, 24.74], [-0.61, 9.44, 22.63], [-1.91, 7.73, 21.91], [0.48, 7.21, 19.75], [-1.7, 7.78, 19.56], [-1.29, 11.53, 33.19], [-4.01, 8.03, 32.97], [-4.03, 7.99, 30.79], [-3.28, 5.97, 30.09], [-1.38, 11.4, 27.78], [-3.27, 5.99, 27.78], [-3.3, 5.96, 25.45], [-4.05, 7.98, 24.74], [-4.04, 7.98, 22.65], [-1.3, 11.47, 21.94], [-3.01, 6.12, 20.2], [-1.11, 11.72, 19.68], [-2.44, 4.11, 33.19], [-1.12, 5.8, 32.97], [-1.14, 5.76, 30.79], [-0.4, 3.74, 30.09], [-2.53, 3.97, 27.78], [-0.39, 3.76, 27.78], [-0.41, 3.73, 25.45], [-1.16, 5.75, 24.74], [-1.18, 5.71, 22.64], [-2.54, 4.06, 21.82], [-0.6, 3.44, 18.71], [-2.65, 4.01, 19.49]], "largest_force_eV_per_A": 0.014}, "notes_on_the_results": {"warnings": ["The pairs of endings don't all have the same shares of the elements at their interfaces. Between those that differ, the true order depends on the elements' chemical potentials, which the ranking leaves out.", "The comparison with measurements ranked the pairs of endings by their works of separation less the learned potential's costs of cutting their faces, and wasn't repeated with this ranking."], "why_null": "Values of bare_work_function_eV, work_of_separation_J_per_m2, contact_potential_eV and other_endings that aren't known to be sound are left out."}, "run_times": ["structure search with the learned potential PET-MAD and D3 (140 atoms): 321 s on 16 vCPUs (AMD EPYC).", "r²SCAN+rVV10 relaxation of a slab in our DFT code, 7 runs (56 to 140 atoms): 129 to 1,061 s each on 16 vCPUs (Intel Xeon).", "r²SCAN+rVV10 single point of a slab in our DFT code, 3 runs (140 atoms): 234 to 513 s each on 60 vCPUs (AMD EPYC, Intel Xeon).", "r²SCAN+rVV10 single point of a slab in our DFT code, 4 runs (56 to 84 atoms): 194 to 265 s each on 16 vCPUs (Intel Xeon).", "r²SCAN+rVV10 single points of two or three slabs that differ in their far faces, for the ranking, in our DFT code (12 to 24 atoms): 65 s on 16 vCPUs (Intel Xeon)."]}